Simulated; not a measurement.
{"formula": "BaSn5", "space_group": "P6/mmm", "property": "barrier to an atom's migration", "of": {"atom": "Sn", "mechanism": "vacancy", "path": "the easiest"}, "method": {"name": "r²SCAN in a supercell, on paths from nudged elastic bands in the learned potential PET-MAD", "program": "The DFT code, with UPET 0.3.1 and ASE 3.30 for the paths", "known_error": "For vacancies in eight pure metals in our tests, plain r²SCAN missed measured barriers by 0.12 eV on average."}, "notes": ["The barrier is the least energy, above the lowest form of one isolated vacancy, at which the hops that were found join into an endless path. The energy to make the vacancy, its binding to other defects, and zero-point motion are left out.", "The supercell has 54 atoms and repeats every 11.8 Å, with the crystal's lattice held. The vacancy is neutral, since the crystal is a metal.", "The potential's own figures and the size corrections come from structures that the learned potential PET-MAD relaxed and DFT didn't. The potential was trained on r²SCAN.", "Each energy has its own size correction, for the strain between the defect and its periodic copies, which the potential finds in a cell of 216 atoms.", "An element's sites are numbered in the order in which the structure lists them.", "The search follows a limited number of forms and hops, and can miss a lower path.", "Fixed settings of the search for hops, unless a run says otherwise: BFGS relaxes the defect's forms to 0.015 eV/Å or for 150 steps, whichever comes first. Each hop is first relaxed halfway along, in up to 5 of the roomiest ways past the atoms in between. Only hops that may bear on a barrier, and a few more, get a band, by one of those ways. Another way gets one only if its middle lies below that band's top, so a lower way can be missed. A band starts with 5 to 9 images between its ends, and has springs of 1 eV/Å² and the improved tangent. FIRE moves it to 0.3 eV/Å or for 25 steps, and then, with its top image climbing and looser limits for the others, to 0.04 eV/Å or for 80 steps. A band that passes a resting place is split there. A top image that hasn't settled is then moved on its own, by BFGS. A hop is given up if its ends relax to other places, if over 0.12 eV/Å is left on its top image, or if an atom jumps over 2.2 Å between images. In a larger cell BFGS relaxes each form and saddle to 0.01 eV/Å or for 110 steps, with a saddle kept from moving along its unstable mode, or along its band if none is found. It counts as lost there if its fastest atom's distance to one of its 4 nearest neighbours changes by over 0.3 Å. Any band still running 120 minutes into the search is stopped, and so is any relaxation at 180 minutes.", "Fixed settings of the denser bands in PET-MAD: up to 12 hops that still have no saddle, and may decide the easiest path or the barrier that was asked for, get such bands from two starts, and keep the lower. Those have 7 to 35 images between their ends, whatever number the run has set, and springs of 5 eV/Å². FIRE moves them whole for up to 250 steps, and only then do their top images climb, by BFGS. They are given up 220 minutes into the search, and in this potential the search's other two limits on time are 180 minutes longer than usual.", "Fixed settings of DFT's correction of a hop: it takes up to 10 quasi-Newton steps, which start from the potential's force constants and move no atom over 0.2 Å. They end once the next is predicted to change the energy by under 0.02 eV, or 0.06 after the last that is allowed, and that change is added. A saddle whose first forces reach 0.15 eV/Å (rms) is also tested by a step off it, if any step is left.", "The values leave out spin–orbit coupling.", "The remaining notes are on the crystal's structure and ground state.", "A real form can lie above another if it is made at high pressure or temperature. DFT can also misrank two forms, as r²SCAN puts rutile above anatase, and hcp Co above bcc.", "r²SCAN puts grey tin, the reference for Sn, about 0.1 eV per atom too far below white tin, the metal (against the real difference in Mehl et al., arXiv:2010.07168). So a metal's formation energy can be about 0.1 eV too high for each Sn atom, as our fit to measured intermetallics also finds, with a wide scatter. That changes its energy above the hull only where elemental Sn is a competing phase."], "caution": "The crystal's structure or ground state is in some doubt; see the notes after the results.", "values": {"barrier_eV": 0.43, "path_crosses_the_crystal": "in the ab plane", "hops_calculated_in_DFT": [{"between": "Sn2 and Sn2", "length_Å": 3.12, "direction": "along ⟨1 −1 0⟩", "saddle_above_the_lowest_form_eV": 0.43}], "energy_above_the_lowest_form_eV": {"Sn1": 0.0, "Sn2": 0.4}, "neighbours_of_the_moving_atom": {"at_the_limiting_saddle": "4 Sn at 3.01 to 3.08 Å and 2 Ba at 3.71 Å", "nearest_other_atom_there": "Sn at 3.97 Å", "nearest_Sn_there_had_they_not_moved": "2.92 to 3.03 Å", "nearest_Sn_when_it_is_on_its_lattice_site": "4 at 2.94 to 3.12 Å"}, "size_correction_in_the_barrier_eV": -0.03, "by_the_learned_potential_alone": {"barrier_eV": 0.57, "energies_along_the_limiting_hop_without_size_correction_eV": [0.36, 0.47, 0.58, 0.6, 0.57, 0.48, 0.37], "limiting_hop_bows_by_Å": 0.4}}, "structure": {"cell": {"a": 5.395, "c": 7.233}, "sites": [["Ba", "1a", 0, 0, 0], ["Sn", "1b", 0, 0, 0.5], ["Sn", "4h", "1/3", "2/3", 0.2966]], "relaxed_in": "r²SCAN", "starting_structure": "a calculated one from the Materials Project"}, "ground_state": {"method": "r²SCAN", "program": "dft", "energy_above_hull_meV_per_atom": 69, "magnetic_order": "none"}, "notes_on_the_results": {"notes": ["As the potential relaxes it, without DFT, the vacancy is lowest at Sn1. It is 0.37 eV higher at Sn2.", "The search found no way from Sn1 onto the endless path that is as low as the path itself, whose forms lie about 0.4 eV or more above that one. That difference is part of the barrier, which therefore suits vacancies that have had time to settle among their forms. One that is already on the path moves more easily. Only hops between Sn's own sites were tried, though in an alloy a path through another element's may be lower.", "On the potential's vacancy and saddle, r²SCAN found forces of 0.07 eV/Å (rms). Relaxing them in r²SCAN moved atoms by up to 0.11 Å. That took 1 step for the vacancy and 1 step for the saddle.", "Of 7 candidate hops, the potential has a finished band for 6. With no correction for the cell's size, it has the limiting hop's top at 0.60 eV. The lowest hops that this calculation left to the potential are one from Sn1 to Sn2, of 3.44 Å, with its top at 0.69 eV; one from Sn2 to Sn2, of 2.94 Å along c, at 0.73 eV; one from Sn2 to Sn2, of 4.29 Å along c, at 1.32 eV. Those with no finished band include one from Sn2 to Sn2, of 5.30 Å, whose roughly relaxed middle lies at 2.56 eV.", "Joining hops into one network in all three directions takes 1.09 eV, by a calculation that rests partly on structures which only the potential relaxed.", "In the supercell the potential has 0.60 eV for the saddle that limits its own easiest path, and on the same structures, with no atom moved, a second potential, PET-OMat, has 0.32 eV.", "The remaining notes are on the crystal's structure and ground state.", "Another structure of this formula, one built by analogy with a form of BaGe₅, in space group Imma, lies 20 meV per atom below the crystal."]}, "run_times": {"this_property": ["The learned potential PET-MAD, relaxations and nudged elastic bands for a vacancy's hops, then single points of the smaller cell in PET-OMat (53 atoms, at least 6 paths, minima and saddles relaxed again with 215 atoms): 5.7 min on 16 vCPUs (AMD EPYC).", "The learned potential PET-MAD, finite-difference Hessian to precondition DFT's steps, 3 runs (53 atoms): 33 to 37 s each on 4 vCPUs (AMD EPYC), summing to 1.8 min.", "r²SCAN single point, 6 runs (53 atoms, 32 k-points): 32 s to 2.3 min each on 16 vCPUs (Intel Xeon), summing to 7.0 min.", "Together these used 3.5 vCPU-hours."]}}